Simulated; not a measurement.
{"subject": "a clean grain boundary", "material": "Rh (fcc)", "boundary": "Σ19 (532)[-111] symmetric tilt boundary", "method": "Plane-wave PAW DFT in our DFT code, at 0 K, without vibrations or spin–orbit coupling. The cell is a periodic bicrystal of 78 atoms, with two equivalent boundaries about 12 Å apart. r²SCAN relaxed its atoms (to 0.01 eV/Å, from a shaken start in place of the program's test for saddles) and its third vector, with the other two held at r²SCAN's bulk lattice. The boundary's energy is the bicrystal's excess over the perfect crystal, on the same k-points in the plane. The work of separation is the energy to part one boundary into two faces in the same repeat, so it has no plastic work and no larger reconstruction. The faces are as the cut leaves them, and may keep part of the boundary. r²SCAN relaxed the faces on a coarser mesh, and their energy is on the bicrystal's. The values in PBEsol and RPBE are single points on r²SCAN's structures, scaled evenly to each method's own bulk volume. The bicrystal's mesh has 72 k-points, a Gaussian smearing of 0.15 eV is extrapolated to none, and the smooth cutoff's middle is 450 eV in r²SCAN, 450 eV in PBEsol and 450 eV in RPBE. The search for lower electronic states was on for these energies.", "search": "Potentials only proposed the structures. 523 trials, many with annealing, varied the grains' slide and the boundary's number of atoms, in repeats of up to 2 coincidence cells. Most ran on the learned potential NEP89, and the learned potential PET-MAD ranked the best. The first two searches, which were independent, ended on the same energy. r²SCAN relaxed 5 candidates, and this is the lowest that ended soundly, or the simplest within 0.003 J/m² plus 0.7% of it. The cut is the weakest that the potential found among 70 flat and wavy ones, with the two weakest compared in r²SCAN.", "lab_check": "This sort missed its lab check, of clean boundaries in metals. The median of three of our higher-energy boundaries stood for a polycrystal. The energies were measured hot, and ours are at 0 K. Works of separation are unchecked.", "our_tests": "These are of samples from all our crystals. Of 62 boundaries searched again, about three times as long and from other seeds, 4 fell by 3 to 5% in energy and no other by over 1%. In 30, grains 1.7 times as thick changed the energy by 1.3% on average (at most 6.5%), and the excess volume by 0.03 Å (10% of its mean). Relaxing 13 again, with no symmetry and the program's own tolerances and test for saddles, left 12 within 0.5%, while one grain of the other transformed. On six, VASP's r²SCAN was within 3% of our DFT code's in the work of separation, and in the energy within 4%, or 0.003 J/m² for a twin of 0.02.", "geometry": {"relation": "The upper grain is the lower one turned by 180° about the boundary's normal.", "disorientation_deg": 46.8, "lower_grain's_directions": {"x": "[-111]", "y": "[1-78]"}, "r²SCAN_lattice_constants_A": [3.801, 3.801, 3.801], "in_series": ["symmetric tilt about [-111], at 46.8° (the tilt angle, which is 0° on (110))"]}, "boundary_energy_J_m2": {"r²SCAN": 1.379, "PBEsol": 1.546, "RPBE": 1.255}, "work_of_separation_J_m2": {"r²SCAN": 3.96, "PBEsol": 4.25, "RPBE": 3.08}, "agreement": "The methods agree on the sign of the boundary's energy, and span 21% of r²SCAN's value. The methods agree on the sign of the work of separation, and span 30% of r²SCAN's value.", "r²SCAN_form": {"about": "A bond joins atoms within 3.24 Å. An atom is disturbed if its nearest shells, of twelve or more atoms, lie, as a root mean square, over a tenth of the shortest bond from their places in either grain. A hole's radius is the distance from its middle to the nearest nucleus. Counts are for one boundary.", "excess_volume_A3_per_A2": 0.26, "repeat_in_coincidence_cells": 1, "repeat's_area_A2": 44.5, "the_boundary's_plane_is": "a glide plane", "disturbed_atoms_per_nm2": 35.9, "net_bonds_missing_per_nm2": 22.5, "bonds_cut_in_separation_per_nm2": 35.9, "shortest_distances_A": {"bicrystal": {"Rh–Rh": 2.48}, "bulk": {"Rh–Rh": 2.69}}, "roomiest_hole's_radius_A": {"bicrystal": 2.19, "bulk": 1.9}}, "r²SCAN_sites": {"about": "The 8 most disturbed of the boundary's unlike sites, and then the bulk's.", "columns": ["element", "height_over_the_boundary_A", "in_each_repeat", "bonds", "shortest_bond_A", "mean_bond_A", "voronoi_volume_A3", "bader_charge_e"], "rows": [["Rh", 0.49, 2, 9, 2.48, 2.57, 13.7, -0.02], ["Rh", 0.55, 2, 10, 2.55, 2.67, 14.9, 0.01], ["Rh", 0.85, 2, 11, 2.48, 2.74, 15.1, 0.02], ["Rh", 1.33, 2, 11, 2.53, 2.66, 13.8, -0.02], ["Rh", 1.42, 2, 11, 2.62, 2.71, 14.8, -0.02], ["Rh", 2.05, 2, 11, 2.66, 2.72, 15.1, 0.0], ["Rh", 1.86, 2, 12, 2.59, 2.73, 14.3, -0.01], ["Rh", 2.46, 2, 11, 2.56, 2.66, 14.1, 0.01], ["Rh", "bulk", null, 12, 2.69, 2.69, 13.7, 0.0]]}, "r²SCAN_other_forms": [{"repeat_in_coincidence_cells": 2, "boundary_energy_J_m2": 1.49, "excess_volume_A3_per_A2": 0.3}, {"repeat_in_coincidence_cells": 2, "boundary_energy_J_m2": 1.515, "excess_volume_A3_per_A2": 0.29}], "r²SCAN_structure": {"about": "The relaxed bicrystal, in Cartesian Å. One boundary lies at z = 12.29, and the other at about 0.", "cell": [[6.583, 0.0, 0.0], [-2.194, 6.763, 0.0], [0.0, 0.0, 24.573]], "atoms": ["Rh 3.77 3.37 0.49", "Rh 3.80 0.75 0.55", "Rh 1.79 4.99 0.85", "Rh 1.68 2.10 1.33", "Rh -0.59 6.18 1.42", "Rh -0.58 3.56 1.86", "Rh 6.01 0.87 2.05", "Rh 3.85 5.00 2.46", "Rh 3.85 2.29 2.80", "Rh 1.62 6.41 3.04", "Rh 1.64 3.75 3.37", "Rh 1.64 1.06 3.70", "Rh -0.55 5.17 3.98", "Rh -0.54 2.48 4.29", "Rh 3.83 6.59 4.58", "Rh 3.85 3.91 4.93", "Rh 3.84 1.23 5.24", "Rh 1.65 5.34 5.52", "Rh 1.65 2.67 5.85", "Rh 1.65 0.00 6.14", "Rh -0.55 4.09 6.44", "Rh 6.03 1.42 6.76", "Rh 3.84 5.54 7.04", "Rh 3.83 2.85 7.36", "Rh 3.85 0.17 7.70", "Rh 1.64 4.28 7.99", "Rh 1.65 1.59 8.31", "Rh -0.54 5.70 8.59", "Rh -0.55 3.01 8.91", "Rh 6.06 0.36 9.24", "Rh 3.83 4.47 9.49", "Rh 3.83 1.76 9.82", "Rh 1.67 5.90 10.23", "Rh 1.68 3.20 10.42", "Rh 1.69 0.59 10.87", "Rh -0.59 4.67 10.96", "Rh 5.89 1.77 11.43", "Rh 3.88 6.01 11.74", "Rh 3.91 3.39 11.79", "Rh 0.62 3.39 12.78", "Rh 0.59 6.01 12.84", "Rh 2.60 1.77 13.14", "Rh 2.71 4.67 13.61", "Rh 4.98 0.59 13.70", "Rh 4.97 3.20 14.15", "Rh -1.62 5.90 14.34", "Rh 0.54 1.76 14.75", "Rh 0.53 4.47 15.08", "Rh 2.77 0.36 15.33", "Rh 2.75 3.01 15.66", "Rh 2.75 5.70 15.98", "Rh 4.94 1.59 16.26", "Rh 4.93 4.28 16.58", "Rh 0.55 0.17 16.87", "Rh 0.54 2.85 17.21", "Rh 0.55 5.54 17.53", "Rh 2.74 1.42 17.81", "Rh 2.74 4.09 18.14", "Rh 4.94 0.00 18.43", "Rh 4.94 2.67 18.72", "Rh -1.64 5.34 19.05", "Rh 0.55 1.23 19.33", "Rh 0.55 3.91 19.65", "Rh 0.54 6.59 19.99", "Rh 2.75 2.48 20.28", "Rh 2.74 5.17 20.60", "Rh 4.93 1.06 20.87", "Rh 4.93 3.75 21.20", "Rh -1.67 6.41 21.53", "Rh 0.56 2.29 21.78", "Rh 0.56 5.00 22.11", "Rh 2.72 0.87 22.52", "Rh 2.71 3.56 22.71", "Rh 2.70 6.18 23.16", "Rh 4.97 2.10 23.25", "Rh -1.51 4.99 23.72", "Rh 0.50 0.75 24.02", "Rh 0.48 3.37 24.08"]}, "notes_on_the_results": {"doubts": ["In r²SCAN the cleaved cell is spin-polarised."]}, "run_times": ["search for the boundary's low forms, on the learned potential NEP89 (in LAMMPS) and the learned potential PET-MAD, 2 runs: 303 to 345 s each on 16 vCPUs (AMD EPYC).", "r²SCAN relaxation of the bulk, in our DFT code (1 atoms): 15 s on 16 vCPUs (AMD EPYC).", "r²SCAN relaxation of one form of the boundary, with single points of it and of the perfect crystal, in our DFT code, 3 runs (76 to 78 atoms): 409 to 500 s each on 16 vCPUs (AMD EPYC).", "r²SCAN relaxation of one form of the boundary, with single points of it and of the perfect crystal, in our DFT code, 2 runs (154 atoms): 617 to 657 s each on 32 vCPUs (AMD EPYC).", "r²SCAN single points of the bicrystal and the perfect crystal, in our DFT code (78 atoms): 649 s on 16 vCPUs (AMD EPYC).", "search for the weakest cut, on the learned potential PET-MAD (78 atoms): 128 s on 16 vCPUs (AMD EPYC).", "r²SCAN relaxation and single point of the cleaved cell, in our DFT code, 2 runs (78 atoms): 2,536 to 5,129 s each on 16 vCPUs (AMD EPYC).", "PBEsol relaxation of the bulk, in our DFT code (1 atoms): 12 s on 16 vCPUs (AMD EPYC).", "PBEsol single points of the bicrystal and the perfect crystal, in our DFT code (78 atoms): 377 s on 16 vCPUs (AMD EPYC).", "PBEsol single point of the cleaved cell, in our DFT code (78 atoms): 1,426 s on 16 vCPUs (AMD EPYC).", "RPBE relaxation of the bulk, in our DFT code (1 atoms): 13 s on 16 vCPUs (AMD EPYC).", "RPBE single points of the bicrystal and the perfect crystal, in our DFT code (40 atoms): 650 s on 16 vCPUs (AMD EPYC).", "RPBE single point of the cleaved cell, in our DFT code (78 atoms): 489 s on 16 vCPUs (AMD EPYC).", "r²SCAN single points of the bicrystal and the perfect crystal, in our DFT code, 2 runs (154 atoms): 2,089 to 2,351 s each on 32 vCPUs (AMD EPYC)."]}